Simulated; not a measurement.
{"formula": "PdPt7Bi2As2", "space_group": "I4/mmm", "property": "relaxed structure and formation energy", "method": {"name": "r²SCAN", "program": "dft", "known_error": "On compounds other than oxides and halides in our tests, it missed measured formation enthalpies by 0.06 eV per atom and volumes by 1.6% on average. Its competing phases and elements may have used any of our builds. Put on one zero, their energies agreed within 0.13 meV per atom in nine of ten, but about one magnetic run in fifty ended in another state."}, "notes": ["A learned potential took the relaxation's first steps, and DFT finished it. No distortion of lower symmetry was looked for, except any that an order of spins or orbitals brings, so the crystal may be unstable against one.", "The values with spin–orbit coupling rest on a further run, with no atom moved. All the others leave it out. In our tests on four compounds of Pb, formation energies lay 0.12 eV per atom below measured enthalpies on average without the coupling, and 0.03 below with it.", "The hull is built from a list of measured and predicted phases of these elements, in the same method. Most of those were relaxed by a learned potential and then loosely by DFT, which in a few left the potential's cell as it was.", "In our tests the cohesive energies of 22 transition metals missed by 0.4 eV per atom on average, and a compound carries its elements' errors in proportion.", "Without spin–orbit coupling, which lowers free atoms of Tl, Pb, Bi and Po, the cohesive energy is too high.", "The states at the Fermi level are averaged over about 0.1 eV.", "A label such as Pt1 counts that element's sites, in the structure's order.", "Our list of phases has no other structure of this formula, so none was compared."], "values": {"formation_energy_eV_per_atom": -0.254, "energy_above_hull_meV_per_atom": 10, "cohesive_energy_eV_per_atom": 4.77, "band_gap_eV": 0.0, "states_at_fermi_level_per_eV_per_atom": 0.55, "unenhanced_sommerfeld_coefficient_mJ_per_K2_per_mol_of_atoms": 1.3, "density_g_per_cm3": 14.4, "volume_Å3_per_atom": 19.6, "magnetic_order": "none", "formation_energy_with_spin_orbit_eV_per_atom": -0.204, "band_gap_with_spin_orbit_eV": 0.0, "states_at_fermi_level_with_spin_orbit_per_eV_per_atom": 0.54, "dimensions_of_bonding": 3, "is_polar": false, "nearest_neighbours_Å": {"Pt–As": 2.42, "Pd–Pt": 2.79, "Pt–Bi": 2.8}, "neighbours": {"Pd": "12 Pt (4 at 2.79 and 8 at 2.83 Å) [cuboctahedron]", "Pt1": "4 Pd at 2.79 Å and 8 Pt at 2.83 Å [cuboctahedron]", "Pt2": "1 As at 2.42 Å and 5 Bi (1 at 2.80 and 4 at 2.83 Å)", "Pt3": "2 As at 2.46 Å (107° apart), 6 Pt (4 at 2.79 and 2 at 2.83 Å) and 2 Pd at 2.83 Å", "Bi": "5 Pt (1 at 2.80 and 4 at 2.83 Å) [square pyramid]", "As": "5 Pt (1 at 2.42 and 4 at 2.46 Å)"}, "shortest_distances_of_other_pairs_Å": {"Bi–Bi": 3.65, "Pd–Pd": 3.95}, "lowest_mixture_of_other_formulas": [{"formula": "Pt5As2", "space_group": "C2/c", "share_of_atoms": 0.486, "formation_energy_eV_per_atom": -0.269, "structure_is_by_analogy": true}, {"formula": "PtBi", "space_group": "P6_3/mmc", "share_of_atoms": 0.333, "formation_energy_eV_per_atom": -0.277, "structure_is_from": "the Materials Project"}, {"formula": "Pd3As", "space_group": "I-4", "share_of_atoms": 0.111, "formation_energy_eV_per_atom": -0.368, "structure_is_from": "the Materials Project"}, {"formula": "Pt", "share_of_atoms": 0.069}], "energy_above_that_mixture_meV_per_atom": 10}, "structure": {"cell": {"a": 3.946, "c": 30.204}, "sites": [["Pd", "2a", 0, 0, 0], ["Pt", "2b", 0, 0, 0.5], ["Pt", "4e", 0, 0, 0.3038], ["Pt", "8g", 0, 0.5, 0.0673], ["Bi", "4e", 0, 0, 0.2111], ["As", "4e", 0, 0, 0.3841]], "relaxed_in": "r²SCAN", "before_relaxation": {"source": "a calculated one from the Alexandria database", "space_group": "I4/mmm", "cell": {"a": 3.976, "c": 30.555}, "sites": [["Pd", "2a", 0, 0, 0], ["Pt", "2b", 0, 0, 0.5], ["Pt", "4e", 0, 0, 0.3041], ["Pt", "8g", 0, 0.5, 0.0673], ["Bi", "4e", 0, 0, 0.2114], ["As", "4e", 0, 0, 0.3841]]}}, "notes_on_the_results": {"notes": ["The formation energy is relative to fcc Pd (ferromagnetic in r²SCAN, unlike the real metal; the moments lower that metal by about 10 meV per Pd atom), fcc Pt, rhombohedral Bi and black As (not its usual form).", "No lower state came from starting with parallel or opposed spins."]}, "run_times": {"relaxation_and_ground_state": ["The learned potential PET-MAD, first guess at the structure, which DFT may not use (12 atoms): 15 s on 4 vCPUs (Intel Xeon).", "r²SCAN single point, 7 runs (12 atoms): from 13 s (200 k-points, light settings) to 28 s (400 k-points) on 4 vCPUs (AMD EPYC), summing to 2.4 min.", "r²SCAN single point, 3 runs (24 atoms, 100 k-points, spin-polarised, light settings): 23 to 32 s each on 16 vCPUs, summing to 83 s.", "r²SCAN relaxation (12 atoms, 200 k-points, 5 steps): 10 s on 16 vCPUs (AMD EPYC).", "r²SCAN single point with band energies (12 atoms, 200 k-points, bands at 119 k-points): 16 s on 16 vCPUs (AMD EPYC).", "r²SCAN single point with density of states (12 atoms, 81 k-points, 648-point k-mesh for the density of states): 21 s on 4 vCPUs (AMD EPYC).", "r²SCAN+SOC single point with density of states (12 atoms, 81 k-points, 648-point k-mesh for the density of states): 32 s on 16 vCPUs (AMD EPYC).", "Together these used 49 vCPU-minutes."]}}